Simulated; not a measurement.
{"formula": "CeOsP2", "space_group": "R-3m", "property": "electric field gradients and quadrupole couplings", "method": {"name": "r²SCAN", "program": "dft", "known_error": "These runs use's own PAW data, which differ from the ground state's."}, "notes": ["The gradients are for atoms at rest. Vzz is the tensor's principal value of largest size. A coupling is the size of eQVzz/h, for the isotope's tabulated quadrupole moment Q (Stone, IAEA, INDC(NDS)-0833, 2021).", "Spin–orbit coupling is left out, which can move the gradients at and beside Ce and Os. In our tests it moved some heavy elements' by next to nothing, and Bi's in Bi₂Se₃ by over half.", "We haven't compared a gradient at Os with measurement, so the known error doesn't cover it.", "The remaining notes are on the crystal's structure and ground state.", "r²SCAN leaves the 4f electron of trivalent Ce at the Fermi level, which can make an insulator a metal. A partly filled 4f shell has several states in r²SCAN, and a calculation can end in one that is up to 0.1 eV per atom above the lowest."], "caution": "The crystal's structure or ground state is in some doubt; see the notes after the results.", "values": {"sites": {"Ce": {"Vzz_1e21_V_per_m2": null}, "Os": {"Vzz_1e21_V_per_m2": 8.01, "asymmetry": 0.0, "Vzz_axis": "along c", "isotope": "189Os", "quadrupole_coupling_size_MHz": 167, "highest_NQR_line_MHz": 83.3}, "P": {"Vzz_1e21_V_per_m2": 1.33, "asymmetry": 0.0}}}, "structure": {"cell": {"a": 3.893, "c": 16.022}, "sites": [["Ce", "3a", 0, 0, 0], ["Os", "3b", 0, 0, 0.5], ["P", "6c", 0, 0, 0.2271]], "relaxed_in": "r²SCAN", "starting_structure": "a calculated one from the Alexandria database"}, "ground_state": {"method": "r²SCAN", "program": "dft", "energy_above_hull_meV_per_atom": 74, "magnetic_order": "none"}, "notes_on_the_results": {"notes": ["In 10²¹ V/m², Vzz comes out as +7.88 (asymmetry 0.00) at Ce. That isn't given as a value, since the f shell may be partly filled, and this calculation can't be relied on for which of its orbitals are filled.", "By Löwdin's projections in the DFT code, Os's d orbitals hold 7.15 electrons, and dxy + dx²−y² − (dxz + dyz)/2 − dz² is −0.10, with z along the axis of Vzz. These counts move charge from anions to cations, so they compare only between sites with like neighbours, and to about 0.03 electron. A positive imbalance makes Vzz more positive, but uneven p orbitals, which aren't counted, often outweigh it.", "The remaining notes are on the crystal's structure and ground state.", "In r²SCAN, a gap as narrow as this crystal's is often half the real one, or less."]}, "run_times": {"this_property": ["r²SCAN single point with electric field gradients (4 atoms, 675 k-points): 14 s on 4 vCPUs (Intel Xeon).", "r²SCAN single point (4 atoms, 675 k-points): 7 s on 4 vCPUs (AMD EPYC).", "Together these used 84 vCPU-seconds."]}}